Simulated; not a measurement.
{"kind": "a ferroelectric domain wall in a random alloy", "material": "Ga₀.₅₀₀Sc₀.₅₀₀N", "phase": "wurtzite (P6₃mc), whose non-polar parent has flat hexagonal layers. That phase is assumed, and needn't be the stable one, nor switch in practice", "condition": "on its own relaxed lattice", "wall": "180° wall on (10-10), the zigzag inversion boundary IDB*", "method": "Plane-wave PAW DFT at 0 K, with no applied field and no zero-point energy, in the DFT code, whose builds are named with the runs below. The main method is r²SCAN+rVV10, on whose forces the structures were relaxed. The periodic cell has 216 sites and two walls, and is 26 Å long. It holds one random arrangement (number 2), with the guests spread evenly over the planes, and its lattice is the single domain's, relaxed in the host's shape. The wall's energy is the mean of four walls, from two cells in which the domains have changed places, so that the alloy's local preference for either domain cancels. One wall was then put at four places, 2.9 Å apart, which climbing elastic bands join, with the wall held flat, so that all the rows of atoms in one plane reverse together. A wall that moves row by row meets lower barriers. The learned potential PET-MAD proposed starts and steps. It relaxed 6 shaken copies of each single domain, 11 of each place of the wall and several starting paths for each band, and DFT tried the lowest. A copy of a single domain in which a row had reversed wasn't counted, though in a rich alloy one can be lower. The values in r²SCAN, PBEsol, LDA and HSE06 are single points on the main method's structures, stretched as each one's lattice of the pure host is, which tend to agree better than separate relaxations would. In a rich alloy the pure host's stretch leaves the other methods under stress. The DFT code's energies are on a shifted 2×2×1 k-mesh, at a cutoff of 540 eV (510 in HSE06). Its search for lower electronic states was on for each of those points, which were closed shells, without spin.", "numerical_checks": "One arrangement in a small cell is only a sample. Along one series of AlScN the wall's energy strayed from a smooth trend by up to about 20%. Barriers hold only for the cell that is named, since in AlN eight lone defects' effects on one changed by 100% of their mean size, on average, in a cell of twice the area.", "series": ["The 180° wall on (10-10), the zigzag inversion boundary IDB*, in GaN alloyed with Sc, in arrangement 2, changing the share of its Ga that is replaced", "The 180° wall on (10-10), the zigzag inversion boundary IDB*, in GaN with about 50% of its Ga replaced, in arrangement 2, changing the guests"], "lab_check": "No measured barrier or binding energy was found, nor any directly measured wall energy, so those are unchecked. The main method met five of six marks on walls' structure and gap, which were set beforehand. At GaN's (10-10) wall one domain's Ga layers lie 7.5 pm along c from the other's N layers, against a measured 8 ± 1 (7% less), and the wall expands by 4.7 pm, against 0 ± 4, which is the miss (1.7% of the planes' spacing; Labat et al., doi:10.1021/acsnano.5b03857). That plane is lower than (11-20), as is seen. The gap there is unchanged within 0.4%, where luminescence suggests a fall of 0.55% (arXiv:1607.04036). That met its mark only barely, so small changes of a gap shouldn't be trusted. In GaN with 31% Sc, the steps between facing columns are 2% larger for the metals, and 15% smaller for N, than those imaged in a film that its authors modelled at that share (arXiv:2312.08645).", "wall_energy_mJ_per_m2": {"r²SCAN+rVV10": 133, "r²SCAN": 127, "PBEsol": 123, "LDA": 130, "HSE06": 123}, "mean_barrier_of_the_three_steps_in_both_directions_mJ_per_m2": {"r²SCAN+rVV10": 218, "r²SCAN": 218, "PBEsol": 201, "LDA": 215, "HSE06": 216}, "agreement": "The methods agree on the sign of the wall's energy, and span 8% of the largest value. The methods agree on the sign of the mean barrier to one step of the wall, and span 8% of the largest value.", "frame": "The wall lies in the xy plane, with the domain A above it and B below, and a step moves it upwards, so that B grows. From the non-polar parent, A's cations are shifted against its anions towards +x, and B's towards −x, and at a 90° wall both towards +z as well. A row is a line of atoms along x.", "steps": [{"band": 1, "cations_in_the_rows_that_reverse": {"Sc": 6, "Ga": 6}, "barrier_upwards_and_downwards_eV": {"r²SCAN+rVV10": [1.321, 1.378], "r²SCAN": [1.321, 1.381], "PBEsol": [1.215, 1.262], "LDA": [1.276, 1.312], "HSE06": [1.313, 1.36]}}, {"band": 2, "cations_in_the_rows_that_reverse": {"Ga": 6, "Sc": 6}, "barrier_upwards_and_downwards_eV": {"r²SCAN+rVV10": [1.356, 1.357], "r²SCAN": [1.355, 1.35], "PBEsol": [1.232, 1.224], "LDA": [1.307, 1.298], "HSE06": [1.332, 1.332]}}, {"band": 3, "cations_in_the_rows_that_reverse": {"Sc": 6, "Ga": 6}, "barrier_upwards_and_downwards_eV": {"r²SCAN+rVV10": [1.718, 1.296], "r²SCAN": [1.722, 1.316], "PBEsol": [1.621, 1.228], "LDA": [1.713, 1.278], "HSE06": [1.716, 1.318]}}], "in_r²SCAN+rVV10": {"lattice_Å": {"a": 3.392, "c": 5.061}, "shift_between_the_domains_as_a_share_of_the_pure_host's": 0.768, "wall's_area_in_the_cell_Å2": 103.0, "pure_host's_wall_energy_mJ_per_m2": 343, "bonds_and_charges": {"about": "An ion's neighbours are the counter-ions within 1.27 times the mean of its three shortest bonds.", "in_a_single_domain": {"Sc": {"ions_by_number_of_neighbours": {"4": 53, "5": 1}, "shortest_mean_longest_bond_Å": [2.021, 2.093, 2.577], "least_and_most_Bader_charge": [1.87, 1.92]}, "N": {"least_and_most_Bader_charge": [-1.84, -1.64]}, "Ga": {"ions_by_number_of_neighbours": {"4": 54}, "shortest_mean_longest_bond_Å": [1.91, 1.968, 2.064], "least_and_most_Bader_charge": [1.6, 1.65]}}, "within_2.9_Å_of_the_walls": {"Sc": {"ions_by_number_of_neighbours": {"4": 22, "5": 2}, "shortest_mean_longest_bond_Å": [2.006, 2.107, 2.632], "least_and_most_Bader_charge": [1.87, 1.92]}, "N": {"least_and_most_Bader_charge": [-1.84, -1.69]}, "Ga": {"ions_by_number_of_neighbours": {"4": 24}, "shortest_mean_longest_bond_Å": [1.895, 1.965, 2.148], "least_and_most_Bader_charge": [1.59, 1.67]}}}}, "gap_on_the_k-mesh,_which_misses_Γ,_in_a_single_domain_and_with_the_walls_eV": {"r²SCAN+rVV10": [3.49, 3.36], "HSE06": [4.3, 4.15]}, "structure_in_r²SCAN+rVV10": {"about": "The atoms within 2.9 Å of the plane where the domains were joined, in Å.", "cell": [[10.122, 0.0, 0.0], [0.0, 10.176, 0.0], [-0.015, 1.834, 26.511]], "atoms": ["Sc -0.200 6.693 -2.078", "N 2.588 6.711 -2.037", "Ga -0.382 0.012 -2.014", "N 2.776 0.137 -1.904", "Ga -0.333 3.348 -1.980", "N 2.815 3.358 -1.899", "Sc 4.749 6.739 -1.954", "N 7.821 6.661 -2.061", "Sc 4.885 0.047 -1.863", "N 7.757 0.013 -2.092", "Ga 4.787 3.351 -1.939", "N 7.878 3.465 -1.895", "Sc 2.187 8.522 -1.031", "N -0.010 8.522 -0.996", "Ga 2.220 1.756 -1.003", "N 0.148 1.666 -1.048", "Ga 2.239 5.002 -1.053", "N 0.279 4.933 -1.139", "Sc 7.482 8.441 -0.996", "N 5.282 8.430 -0.891", "Sc 7.484 1.730 -0.894", "N 5.401 1.818 -0.948", "Ga 7.280 5.066 -1.063", "N 5.305 4.983 -1.060", "Ga 0.216 8.513 0.997", "N 2.183 8.480 0.974", "Ga 0.311 1.719 0.957", "N 2.334 1.846 0.974", "Sc 0.148 5.063 0.910", "N 2.354 5.070 0.904", "Ga 5.407 8.512 1.041", "N 7.416 8.621 1.092", "Sc 5.203 1.750 1.100", "N 7.308 1.721 1.224", "Sc 5.318 5.116 0.994", "N 7.526 5.104 0.927", "Sc 2.678 10.178 1.962", "N -0.180 10.226 1.834", "Ga 2.808 3.503 1.964", "N -0.286 3.296 1.859", "Sc 2.712 6.800 1.985", "N -0.124 6.858 2.055", "Ga 7.946 10.240 1.988", "N 4.732 10.079 1.931", "Ga 7.889 3.421 1.938", "N 4.757 3.503 2.137", "Sc 7.868 6.860 2.070", "N 4.856 6.890 1.967"]}, "run_times": ["r²SCAN+rVV10 relaxation of the unit cell, with starts or steps proposed by the learned potential PET-MAD, and its Berry phases (4 atoms): 25 s on 8 vCPUs (AMD EPYC).", "r²SCAN+rVV10 relaxations and elastic bands of a clean wall in the DFT code, with starts or steps proposed by the learned potential PET-MAD (36 atoms): 317 s on 8 vCPUs (AMD EPYC).", "r²SCAN+rVV10 single points, with a search for lower electronic states (36 atoms): 57 s on 8 vCPUs (AMD EPYC).", "r²SCAN+rVV10 relaxations of the alloy's two single domains, in the DFT code, with starts or steps proposed by the learned potential PET-MAD (216 atoms): 789 s on 16 vCPUs (AMD EPYC).", "r²SCAN+rVV10 relaxations of the alloy with the wall at one place, in the DFT code, with starts or steps proposed by the learned potential PET-MAD, 5 runs (216 atoms): 355 to 620 s each on 16 vCPUs (AMD EPYC).", "r²SCAN+rVV10 elastic bands of one step of the wall, in the DFT code, with starts or steps proposed by the learned potential PET-MAD, 3 runs (216 atoms): 2,176 to 2,483 s each on 16 vCPUs (AMD EPYC).", "r²SCAN+rVV10 single points, with a search for lower electronic states (216 atoms): 3,741 s on 16 vCPUs (Intel Xeon).", "r²SCAN relaxation of the unit cell, with starts or steps proposed by the learned potential PET-MAD, and its Berry phases (4 atoms): 25 s on 8 vCPUs (AMD EPYC).", "r²SCAN single points, with a search for lower electronic states (216 atoms): 1,815 s on 16 vCPUs (AMD EPYC).", "PBEsol relaxation of the unit cell, with starts or steps proposed by the learned potential PET-MAD, and its Berry phases (4 atoms): 22 s on 8 vCPUs (AMD EPYC).", "PBEsol single points, with a search for lower electronic states (216 atoms): 772 s on 16 vCPUs (AMD EPYC).", "LDA relaxation of the unit cell, with starts or steps proposed by the learned potential PET-MAD, and its Berry phases (4 atoms): 28 s on 8 vCPUs (AMD EPYC).", "LDA single points, with a search for lower electronic states (216 atoms): 399 s on 16 vCPUs (AMD EPYC).", "HSE06 relaxation of the unit cell, with starts or steps proposed by the learned potential PET-MAD (4 atoms): 28 s on 8 vCPUs (AMD EPYC).", "HSE06 single points, with a search for lower electronic states (216 atoms): 233 s on one H200."]}